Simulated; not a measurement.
{"formula": "CaAgCl3", "space_group": "C2/m", "property": "band gap", "method": {"name": "HSE06, without phonons or spin–orbit coupling, but for the values that name the coupling", "program": "dft"}, "notes": ["Coordinates of k are in the reciprocal axes of the conventional cell."], "structure": {"cell": {"a": 7.129, "b": 12.4, "c": 6.347, "beta": 113.17}, "sites": [["Ag", "4i", 0.0927, 0, 0.252], ["Ca", "4g", 0, 0.3315, 0], ["Cl", "4i", 0.267, 0, 0.7446], ["Cl", "8j", 0.2354, 0.3226, 0.7513]], "relaxed_in": "r²SCAN+rVV10", "starting_structure": "a calculated one from the Alexandria database"}, "values": {"band_gap_eV": 4.67, "gap_type": "indirect, but nearly direct", "valence_top_at": "zone-boundary point k = (0, 0, 0.5)", "conduction_bottom_at": "Γ", "least_direct_gap_eV": 4.7, "least_direct_gap_at": "Γ", "band_gap_with_spin_orbit_eV": 4.64}, "ground_state": {"method": "r²SCAN+rVV10", "program": "dft", "energy_above_hull_meV_per_atom": 35, "band_gap_eV": 3.61, "magnetic_order": "none"}, "notes_on_the_results": {"notes": ["The gap with spin–orbit coupling is HSE06's, less the 0.03 eV that the coupling takes from the gap in r²SCAN on this structure."], "on_the_method": {"known_error": "In our tests on ten ionic halides to which it gave 4 to 6 eV, HSE06 was 1.1 to 2.6 eV narrower than the measured band gap."}}, "run_times": {"this_property": ["HSE06 single point with band energies (10 atoms, 3×3×3 k-mesh, bands at 6 k-points): 8 s on 16 vCPUs (AMD EPYC).", "r²SCAN single point, 2 runs (10 atoms): 7 s (36 k-points) and 31 s (160 k-points) on 4 vCPUs (Intel Xeon).", "r²SCAN single point with band energies (10 atoms, 36 k-points, bands at 98 k-points): 4 s on 16 vCPUs (AMD EPYC).", "r²SCAN single point with band energies (10 atoms, 36 k-points, bands at 31 k-points): 20 s on 4 vCPUs (Intel Xeon).", "r²SCAN+SOC single point with band energies (10 atoms, 36 k-points, with a search for the band edges over many further k-points): 8 s on 16 vCPUs (AMD EPYC).", "Together these used 9.2 vCPU-minutes.", "Of these, the runs added for a study of the band edges with spin–orbit coupling (methods run: r²SCAN, r²SCAN+SOC) used 7.1 vCPU-minutes.", "A calculation may also rest on runs that weren't added for it."]}}